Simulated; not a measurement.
{"formula": "ZrPd3Au3", "space_group": "P6_3/m", "property": "optical response and colour of a metal", "method": {"name": "r²SCAN", "program": "dft", "known_error": "In our tests on 21 metals, its reflectance near 633 nm missed the measured one by 4 percentage points in the median, but by 19 to 28 in copper, TiN and AuAl₂, and in an earlier test by 38 in VN."}, "notes": ["The spectrum is that of independent particles, without local fields or spin–orbit coupling. The free electrons' damping isn't calculated, but taken as 0.1 eV. The transitions between bands are smeared by 0.1 eV, and their lifetimes, which would smooth peaks and dips, are left out.", "A reflectance is a flat surface's at normal incidence, and the colour is that of its mirror reflection in daylight. They and ε are means over polarisations. The film is free-standing and has that mean ε, and the sunlight is AM1.5G. The sphere is far smaller than the wavelength, and a value for a range is a mean over photon energy.", "r²SCAN puts the filled d bands of Au too high, so any transitions from them begin too low, in a true metal by some tenths of an eV.", "The lowest plasmon is taken as the first energy at which ε₁ rises through zero with an ε₂ under 2, or under 5 if that zero is sharp."], "structure": {"cell": {"a": 7.554, "c": 4.762}, "sites": [["Zr", "2c", "1/3", "2/3", 0.25], ["Pd", "6h", 0.052, 0.2438, 0.25], ["Au", "6h", 0.4662, 0.3706, 0.25]], "relaxed_in": "r²SCAN", "starting_structure": "a calculated one from the Alexandria database"}, "values": {"unscreened_plasma_energy_of_free_electrons_eV": 2.78, "least_unscreened_plasma_energy_over_polarisations_eV": 2.33, "polarisation_of_plasmon_and_onset": "along c", "lowest_plasmon_eV": null, "interband_onset_eV": null, "reflectance_percent": {"450 nm": 51, "550 nm": 57, "633 nm": 60, "650 nm": 61}, "permittivity_at_633_nm": {"ε1": -2.4, "ε2": 24}, "interband_ε2": {"0.5 eV": 91, "0.75 eV": 67, "1 eV": 38, "1.25 eV": 31, "1.5 eV": 30, "2 eV": 24, "3 eV": 16, "5 eV": 8.2}, "plasmonic_quality_−ε1/ε2_at_633_nm": 0.1, "colour_CIELAB": {"L*": 80, "a*": 1, "b*": 5, "C*": 5}, "sunlight_absorbed_by_an_opaque_piece_percent": 40, "daylight_through_a_10_nm_film_percent": 21, "width_of_hyperbolic_range_eV": 0.0, "absorption_of_a_small_sphere_in_water_um2_per_um3": {"400 to 700 nm": 14, "700 to 1350 nm": 4.3}, "mean_interband_ε2_from_800_to_2500_nm": 48}, "ground_state": {"method": "r²SCAN", "program": "dft", "energy_above_hull_meV_per_atom": 75, "magnetic_order": "none"}, "notes_on_the_results": {"notes": ["The free electrons' plasma energy is 2.78 eV (2.3 across c and 3.5 along c). The plasmon is given for light polarised along c, where the crystal conducts best. That polarisation's ε₁ first rises through zero at 0.50 eV, but with an ε₂ of 71 that is too damped to count as a plasmon. That polarisation has no plasmon up to 24 eV.", "For light polarised along c, the ε₂ of the transitions between bands is already over 1 at 0.3 eV, the lowest energy that is looked at, so no onset is given.", "At 633 nm, by axis, ε is 0.69 + 28i across c and −8.5 + 17i along c. Depending on the polarisation, it reflects 59% across c and 63% along c, a contrast of 4 points.", "The absorption of a small sphere of it in water has no strong, clear peak between 0.5 and 5 eV, but rises to 64 μm² per μm³ by 5 eV. The sphere's plasmon needs ε₁ near −3.5 and a small ε₂.", "From 1.25 eV to 1.99 eV, ε₁ is negative for one polarisation and positive for another, and that is the widest of several such stretches. But to count as hyperbolic it has to be larger in size than ε₂ in both, and no such range is 0.05 eV wide. Within that stretch it comes nearest at 1.48 eV, where ε is 7.5 + 29i across c and −9.5 + 35i along c."]}, "run_times": {"this_property": ["r²SCAN single point with independent-particle optics (14 atoms, 324 k-points, 234 bands, k·p interpolation between the k-points): 3.5 min on 4 vCPUs (Intel Xeon)."]}}